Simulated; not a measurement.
{"material": "amorphous SiO₂/largely crystalline HfO₂ with an oxide layer of 75% La and 25% Ba", "family": "dipole layers between amorphous silica and largely crystalline hafnia", "design": {"dopant": "La", "codopant": "Ba", "share": 25}, "added_cations_1e14_per_cm2": {"Ba": 1.81, "La": 5.44}, "method": "Learned potentials made this structure. NEP89 quenched the two films, and PET-MAD relaxed them, and then, with every mass set to 25 u, melted the middle of the stack at 5000 K, held it at 3200 K for 4.5 ps, cooled it to 1400 K in 9 ps and then to 100 K, and relaxed it. r²SCAN at 500 eV (PAW, Γ point, dipole correction) then relaxed it for up to 12 steps, towards 0.12 eV/Å. Atoms tagged 0 stayed where the potentials put them, and those tagged 2 moved as one body. The undoped stacks' and crystalline oxides' values were calculated beforehand in the DFT code, with the same PAW files. A threshold shift is the vacuum step of a blank, which is the same stack with a layer of HfO₂, less this stack's.", "check_against_measurements": "This method missed its check: for six elements, differences between mean shifts were 0.32 V off, where 0.25 was allowed and predicting no change gives 0.44. That supports a large change's direction, and not its size. The other quantities are unchecked. No measured shift was compared for Ba.", "limits": "There is no silicon channel, gate metal or fixed charge, and the layer was put at the interface by hand. The potentials have no explicit long-range electrostatics. PET-MAD's energies favour large dipoles more than r²SCAN's do, so it probably exaggerates differences between layers. The slab's free faces can set its gap. The melt's height is fixed by an assumed volume for each oxide, which the added thickness mostly repeats.", "note": "This is one small glass. Its step scatters from glass to glass by 0.6 to 1.2 V, depending on the layer, so only the mean of many is a prediction. A state's shares are as the DFT code divides it among the atoms, and another division would give other shares.", "zero_of_the_shifts": "The blank only adds HfO₂ to HfO₂, which should shift nothing, yet its vacuum step lies 0.26 ± 0.05 V from that of the stack with no layer, for an unknown cause. So the zero of these shifts is unsure by about that much, and those from the blank were mostly more negative than the measured ones.", "threshold_shift_of_all_cells_V": {"mean": -0.888, "standard_error": 0.074, "cells": 128, "mean_from_the_stack_with_no_layer": -0.624}, "r2SCAN": {"vacuum_step_hafnia_less_silica_eV": -1.241, "slab_gap_eV": 4.318, "highest_filled_state_shares": {"O": 0.95, "Si": 0.0, "Hf": 0.04, "La": 0.01, "Ba": 0.0}, "lowest_empty_state_shares": {"O": 0.43, "Si": 0.0, "Hf": 0.54, "La": 0.02, "Ba": 0.0}, "threshold_shift_V": 0.151, "largest_force_left_eV_per_angstrom": 0.102, "dopants": {"Ba": {"effective_coordination_number": 4.61, "oxygen_bond_angstrom": 2.701, "share_of_its_oxygens_on_Si": 0.91, "share_of_its_oxygens_on_Hf": 0.09}, "La": {"effective_coordination_number": 5.43, "oxygen_bond_angstrom": 2.431, "share_of_its_oxygens_on_Si": 0.57, "share_of_its_oxygens_on_Hf": 0.5}}, "Si_O_Si_bridges": 40, "oxygens_on_one_Si": 16, "O_O_bonds": 0}, "structure_from_the_learned_potentials": {"cell_angstrom": [10.5, 10.5, 30.0], "elements": "O O O Si O O Si Si O O O O O O Si O O Si Si O O O Si O O Si Si Si Si O O O Si Si O O O O O O O O O Si O Si O O O O O O Si Si Si O Si O Si O Si O O Si O Si Si O O O O O O O Hf Hf O O O Hf O O O Hf O Hf Hf O O O O Hf O Hf O O Hf O Hf O Hf O O Hf O Hf O O O O O O Hf O O O O Hf Hf Hf O O O O O Hf O Hf O O O Hf Hf Hf O O Hf O Hf O O O O O O O La Ba O La O O O La O O O La La O O La Ba", "tags": "0101010001001100011110011111000000101000011100110011001110000000111100112121111221111222211111112111122221221222211122112221111212112112212211211111111111111111111", "positions_angstrom": [[1.491, 1.993, 9.036], [9.007, 8.967, 16.022], [9.067, 2.102, 5.53], [6.247, 9.167, 11.121], [9.126, 8.83, 7.688], [4.684, 6.066, 16.192], [10.117, 4.784, 8.412], [3.852, 3.66, 6.699], [1.049, 8.034, 7.754], [4.85, 8.745, 10.408], [8.272, 7.332, 5.687], [5.706, 0.946, 8.257], [8.266, 3.252, 12.009], [0.409, 10.115, 9.314], [5.2, 6.271, 7.314], [8.322, 10.027, 5.492], [3.523, 3.583, 8.259], [0.728, 1.001, 10.066], [1.145, 4.798, 13.33], [0.648, 3.478, 16.505], [8.348, 0.02, 13.968], [2.605, 4.09, 5.787], [10.39, 8.672, 8.69], [1.568, 0.812, 11.481], [8.422, 3.772, 15.415], [8.782, 2.956, 10.529], [5.559, 9.502, 14.015], [8.746, 5.198, 14.66], [1.323, 4.971, 6.161], [8.034, 4.657, 5.884], [4.728, 7.453, 6.308], [4.507, 6.543, 8.761], [7.152, 0.854, 9.008], [3.943, 8.838, 6.603], [2.726, 7.228, 10.394], [4.949, 4.838, 6.609], [9.557, 4.407, 9.957], [9.481, 3.463, 7.708], [6.614, 1.457, 5.811], [8.233, 0.871, 7.789], [0.058, 4.29, 5.422], [7.081, 10.195, 10.127], [1.312, 3.26, 12.758], [3.888, 7.882, 9.439], [1.112, 4.947, 7.789], [1.286, 8.006, 6.142], [9.856, 1.738, 10.547], [3.686, 2.32, 10.579], [4.82, 10.1, 6.177], [6.773, 6.34, 7.575], [2.157, 5.234, 14.47], [10.021, 7.761, 9.972], [9.26, 3.594, 6.09], [5.319, 1.043, 6.667], [2.738, 3.052, 9.553], [0.767, 0.98, 13.875], [1.843, 1.694, 12.892], [9.29, 6.03, 7.772], [9.034, 8.709, 6.063], [0.013, 8.662, 5.414], [8.076, 6.075, 6.691], [2.578, 8.879, 5.753], [1.52, 6.485, 5.664], [8.101, 0.973, 6.166], [5.865, 10.086, 12.472], [2.691, 5.735, 11.147], [8.471, 8.984, 14.435], [2.222, 4.48, 10.223], [3.565, 8.89, 8.182], [4.25, 2.17, 6.271], [3.281, 1.548, 13.585], [7.458, 2.304, 9.763], [6.834, 5.371, 23.88], [7.69, 3.829, 20.809], [4.122, 5.608, 23.98], [1.703, 7.287, 19.299], [2.672, 8.922, 19.023], [0.336, 1.897, 21.836], [10.019, 4.888, 13.606], [4.239, 1.705, 24.019], [8.146, 0.256, 24.022], [0.598, 10.365, 20.553], [5.678, 5.608, 19.517], [9.523, 8.991, 20.264], [1.274, 1.009, 17.882], [6.904, 7.298, 23.194], [1.34, 3.564, 22.411], [5.201, 7.321, 24.413], [10.42, 3.488, 23.999], [8.5, 7.273, 19.56], [10.367, 8.668, 18.333], [9.426, 3.245, 17.188], [0.731, 6.293, 17.867], [0.007, 10.216, 16.967], [8.279, 1.251, 21.713], [3.684, 2.984, 17.651], [9.497, 9.078, 23.815], [2.549, 6.44, 21.059], [3.902, 5.064, 20.312], [6.846, 8.503, 14.445], [7.952, 1.775, 19.817], [7.963, 8.056, 24.586], [8.25, 6.181, 22.049], [9.113, 5.108, 23.574], [5.63, 1.955, 22.586], [1.208, 1.715, 19.713], [2.653, 2.115, 22.938], [4.833, 5.395, 22.165], [9.742, 2.506, 19.166], [2.268, 5.021, 23.417], [2.917, 10.497, 24.179], [8.422, 9.012, 22.105], [6.324, 3.877, 22.432], [9.363, 6.2, 15.723], [3.284, 9.539, 21.826], [1.999, 3.61, 20.433], [10.196, 6.768, 24.06], [4.112, 8.935, 23.649], [5.454, 6.734, 17.968], [4.182, 9.777, 19.941], [4.57, 3.655, 24.494], [5.43, 0.016, 24.14], [7.958, 3.295, 23.478], [3.136, 1.111, 20.059], [8.888, 5.017, 18.284], [8.921, 5.423, 20.3], [1.513, 9.756, 15.833], [9.324, 1.8, 23.356], [6.731, 2.14, 18.3], [0.145, 0.35, 23.967], [3.327, 6.114, 18.628], [4.796, 2.124, 19.036], [6.766, 0.115, 22.514], [9.187, 7.022, 17.507], [8.464, 10.385, 19.143], [2.816, 7.348, 23.875], [1.626, 0.219, 22.446], [0.225, 7.332, 20.749], [1.232, 6.826, 22.668], [5.737, 8.769, 22.246], [4.915, 3.35, 20.618], [10.365, 4.978, 21.869], [0.774, 8.794, 22.782], [5.992, 0.517, 20.399], [9.445, 8.128, 13.463], [3.987, 5.487, 12.069], [9.258, 2.016, 13.919], [1.569, 8.858, 13.358], [5.374, 8.527, 18.829], [8.982, 6.655, 11.65], [4.304, 8.481, 13.858], [4.577, 0.337, 17.996], [5.366, 0.055, 15.224], [5.223, 6.354, 13.99], [7.055, 7.857, 11.518], [7.52, 5.675, 13.736], [1.316, 5.923, 12.115], [3.154, 0.915, 16.157], [2.423, 4.922, 16.753], [9.278, 1.306, 16.491], [7.177, 7.408, 17.216], [6.712, 9.955, 17.411], [5.395, 2.38, 12.132]]}, "structure_after_r2SCAN": {"cell_angstrom": [10.5, 10.5, 30.0], "elements": "O O O Si O O Si Si O O O O O O Si O O Si Si O O O Si O O Si Si Si Si O O O Si Si O O O O O O O O O Si O Si O O O O O O Si Si Si O Si O Si O Si O O Si O Si Si O O O O O O O Hf Hf O O O Hf O O O Hf O Hf Hf O O O O Hf O Hf O O Hf O Hf O Hf O O Hf O Hf O O O O O O Hf O O O O Hf Hf Hf O O O O O Hf O Hf O O O Hf Hf Hf O O Hf O Hf O O O O O O O La Ba O La O O O La O O O La La O O La Ba", "tags": "0101010001001100011110011111000000101000011100110011001110000000111100112121111221111222211111112111122221221222211122112221111212112112212211211111111111111111111", "positions_angstrom": [[1.491, 1.993, 9.036], [8.882, 8.857, 15.795], [9.067, 2.102, 5.53], [6.21, 9.19, 11.047], [9.126, 8.83, 7.688], [4.511, 5.955, 15.905], [10.117, 4.784, 8.412], [3.852, 3.66, 6.699], [1.049, 8.034, 7.754], [4.794, 8.774, 10.379], [8.272, 7.332, 5.687], [5.706, 0.946, 8.257], [8.257, 3.178, 11.976], [0.42, 10.107, 9.295], [5.2, 6.271, 7.314], [8.322, 10.027, 5.492], [3.523, 3.583, 8.259], [0.743, 0.986, 10.046], [0.994, 4.795, 13.14], [0.374, 3.424, 16.079], [8.524, -0.111, 13.616], [2.605, 4.09, 5.787], [10.39, 8.672, 8.69], [1.588, 0.78, 11.45], [8.192, 3.602, 15.081], [8.792, 2.921, 10.506], [5.489, 9.555, 13.834], [8.53, 5.034, 14.361], [1.323, 4.971, 6.161], [8.034, 4.657, 5.884], [4.728, 7.453, 6.308], [4.507, 6.543, 8.761], [7.152, 0.854, 9.008], [3.943, 8.838, 6.603], [2.642, 7.262, 10.308], [4.949, 4.838, 6.609], [9.542, 4.38, 9.944], [9.481, 3.463, 7.708], [6.614, 1.457, 5.811], [8.233, 0.871, 7.789], [0.058, 4.29, 5.422], [7.11, 10.144, 10.053], [1.24, 3.253, 12.598], [3.86, 7.883, 9.421], [1.112, 4.947, 7.789], [1.286, 8.006, 6.142], [9.863, 1.708, 10.528], [3.611, 2.404, 10.649], [4.82, 10.1, 6.177], [6.773, 6.34, 7.575], [1.981, 5.298, 14.267], [10.028, 7.752, 9.951], [9.26, 3.594, 6.09], [5.319, 1.043, 6.667], [2.709, 3.07, 9.546], [1.076, 1.015, 13.9], [1.984, 1.77, 12.769], [9.29, 6.03, 7.772], [9.034, 8.709, 6.063], [0.013, 8.662, 5.414], [8.076, 6.075, 6.691], [2.578, 8.879, 5.753], [1.52, 6.485, 5.664], [8.101, 0.973, 6.166], [5.839, 10.177, 12.333], [2.571, 5.762, 11.027], [8.423, 8.894, 14.194], [2.119, 4.504, 10.114], [3.565, 8.89, 8.182], [4.25, 2.17, 6.271], [3.43, 1.797, 13.456], [7.454, 2.305, 9.738], [6.664, 5.261, 23.539], [7.525, 3.706, 20.478], [3.952, 5.498, 23.639], [1.511, 7.18, 18.972], [2.498, 8.809, 18.711], [0.172, 1.79, 21.494], [9.872, 4.82, 13.375], [4.068, 1.595, 23.679], [7.976, 0.146, 23.681], [0.43, 10.263, 20.211], [5.521, 5.503, 19.208], [9.367, 8.893, 19.947], [1.134, 0.952, 17.548], [6.733, 7.188, 22.853], [1.17, 3.454, 22.07], [5.03, 7.211, 24.072], [10.25, 3.378, 23.658], [8.328, 7.175, 19.228], [10.256, 8.518, 18.061], [9.205, 3.145, 16.882], [0.529, 6.137, 17.579], [-0.13, 10.092, 16.74], [8.133, 1.127, 21.375], [3.504, 2.881, 17.335], [9.326, 8.969, 23.474], [2.375, 6.342, 20.727], [3.733, 4.966, 19.987], [6.772, 8.548, 14.238], [7.794, 1.676, 19.494], [7.792, 7.946, 24.246], [8.079, 6.071, 21.708], [8.942, 4.998, 23.233], [5.459, 1.845, 22.246], [1.059, 1.632, 19.389], [2.482, 2.005, 22.597], [4.662, 5.285, 21.824], [9.584, 2.394, 18.834], [2.098, 4.911, 23.076], [2.746, 10.387, 23.838], [8.251, 8.902, 21.764], [6.154, 3.767, 22.091], [9.055, 6.052, 15.452], [3.11, 9.434, 21.492], [1.817, 3.525, 20.085], [10.025, 6.658, 23.719], [3.941, 8.825, 23.308], [5.283, 6.633, 17.668], [4.001, 9.675, 19.604], [4.399, 3.546, 24.153], [5.26, -0.094, 23.799], [7.787, 3.185, 23.137], [2.969, 1.019, 19.749], [8.674, 4.898, 17.967], [8.763, 5.331, 19.972], [1.335, 9.548, 15.617], [9.153, 1.69, 23.016], [6.578, 2.056, 17.976], [-0.026, 0.24, 23.626], [3.159, 6.031, 18.31], [4.641, 2.023, 18.692], [6.596, 0.005, 22.173], [8.998, 6.915, 17.206], [8.353, 10.284, 18.782], [2.645, 7.238, 23.534], [1.455, 0.109, 22.105], [0.032, 7.203, 20.429], [1.062, 6.716, 22.327], [5.566, 8.659, 21.906], [4.728, 3.246, 20.278], [10.196, 4.864, 21.533], [0.604, 8.685, 22.442], [5.866, 0.409, 20.057], [9.367, 7.931, 13.304], [3.875, 5.522, 11.928], [9.417, 1.9, 13.771], [1.435, 8.771, 13.135], [5.189, 8.424, 18.513], [8.852, 6.584, 11.492], [4.21, 8.572, 13.691], [4.391, 0.236, 17.703], [5.325, 0.106, 15.032], [5.11, 6.388, 13.776], [6.955, 7.851, 11.449], [7.326, 5.54, 13.419], [1.17, 5.929, 11.94], [2.969, 0.81, 15.819], [2.238, 4.799, 16.475], [9.142, 1.188, 16.19], [6.986, 7.33, 16.906], [6.561, 9.853, 17.13], [5.495, 2.539, 12.096]]}, "run_times": ["melt and quench of 2 cells with the learned potential PET-MAD, 64 runs (163 atoms): 2,052 to 6,384 s each on 4 vCPUs (AMD EPYC, Intel Xeon).", "r²SCAN relaxation, 128 runs (163 atoms): 150 to 1,364 s each on 16 vCPUs (AMD EPYC, Intel Xeon).", "HSE06 single point, 4 runs (163 atoms): 572 to 714 s each on 16 vCPUs (AMD EPYC)."]}